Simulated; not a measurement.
{"formula": "LiAuS", "space_group": "Fddd", "property": "refractive index and optical absorption", "method": {"name": "r²SCAN by independent particles, moved to HSE06's gap, without excitons, local fields, phonons or spin–orbit coupling", "program": "dft", "known_error": "In our tests on 54 crystals with direct gaps over 1.2 eV, it missed the refractive index measured below the gap by 3% on average, while Abbe numbers were about a quarter too high, and absorption near the edge was often only half the measured."}, "notes": ["If p, d or f levels of Au form a band edge, spin–orbit coupling mixes them, which can shrink the spread between polarisations.", "The onsets share the error of HSE06's gap. In our tests on 150 semiconductors to which it gave 1 to 4 eV, HSE06 missed the measured gap by 0.3 eV on average, and was up to about 1 eV too narrow in ionic ones.", "The remaining notes are on the crystal's structure and ground state.", "The gap in r²SCAN is typically 20 to 30% too narrow, by our tests.", "With spin–orbit coupling a gap in r²SCAN is usually too narrow, so it needn't be nearer the real one than the gap without."], "caution": "Some of these results are doubtful; see the notes after them.", "structure": {"origin_choice": 2, "cell": {"a": 9.052, "b": 8.986, "c": 11.246}, "sites": [["Li", "16g", 0.125, 0.125, 0.4767], ["Au", "16c", 0, 0, 0], ["S", "16f", 0.125, 0.4123, 0.125]], "relaxed_in": "r²SCAN", "starting_structure": "a measured one from the Crystallography Open Database"}, "values": {"refractive_index_at_long_wavelengths": 2.54, "electronic_permittivity": 6.44, "refractive_index_at_589_nm": 2.76, "refractive_index_at_589_nm_by_polarisation": {"along a": 2.77, "along b": 2.81, "along c": 2.68}, "birefringence_at_long_wavelengths": 0.039, "birefringence_at_589_nm": 0.13, "abbe_number": null, "onset_of_direct_absorption_at_1_per_μm_eV": 2.32, "onset_above_band_gap_eV": 0.1, "onset_of_direct_absorption_at_10_per_μm_eV": 3.2, "direct_absorption_at_589_nm_per_μm": 0, "efficiency_of_an_ideal_solar_cell_0.5_μm_thick_by_direct_absorption_percent": 14.1}, "ground_state": {"method": "r²SCAN", "program": "dft", "energy_above_hull_meV_per_atom": 0, "magnetic_order": "none"}, "notes_on_the_results": {"notes": ["Every transition is moved up by 0.43 eV, which makes the least direct gap 2.22 eV, as in HSE06. That is also its band gap.", "The transition across r²SCAN's least direct gap, at Γ, is allowed: its Kane energy 2|p|²/m is 2.56 eV, as a mean over polarisations (0.00 along a, 7.7 along b and 0.00 along c).", "Some polarisation reaches 1 per μm at 2.23 eV, and at 3.07 eV all of them do, a spread of 0.84 eV. By axis, it is first reached at 3.06 eV along a, 2.23 eV along b and 3.07 eV along c.", "Up to 9 eV, the mean ε₂, smoothed, has a peak of 11 at 5.1 eV.", "The mean index rises by 0.1775 from 656 to 486 nm, for an Abbe number of 9.9, which doesn't count, since the crystal absorbs at or near those wavelengths.", "Sunlight (AM1.5G) offers 10.3 mA/cm² above the band gap of 2.22 eV, of which a film 500 nm thick on a mirror, with no reflection at its front, absorbs 8.0. With only the radiative loss of a perfect absorber with that gap, a film's efficiency would be 14.1%.", "Spin–orbit coupling, which is left out, narrows the least direct gap by 0.32 eV, and may move the onsets by as much. The absorption at 589 nm could then be much stronger. A solar cell's efficiency could be far from this one.", "The remaining notes are on the crystal's structure and ground state.", "Learned potentials relaxed some other structures of this formula and put them higher, and DFT didn't calculate them, so one may still be lower."]}, "run_times": {"this_property": ["HSE06 single point (12 atoms, 4×4×4 k-mesh): 19 s on 16 vCPUs (AMD EPYC).", "r²SCAN single point with independent-particle optics, 2 runs (12 atoms, 75 k-points): 9 s (1 k-point for the optics, 20 empty bands) and 87 s (45 empty bands) on 4 vCPUs (AMD EPYC).", "Together these used 11 vCPU-minutes."]}}